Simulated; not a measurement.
{"formula": "Cs2NaErCl6", "space_group": "Fm-3m", "property": "point defect", "of": {"defect": "interstitial Er"}, "method": {"name": "HSE06 supercell at one k-point, with the atoms held where r²SCAN+rVV10 left them after a search in PBEsol, and corrected for its size, with the 4f electrons of Er held in the core, as many as Er³⁺ has", "program": "VASP 6.6.1, with our DFT code for the band gap and the permittivities, and pydefect 0.10.1 for the correction", "known_error": "This sort of defect wasn't checked systematically, but donors' levels deeper than 0.1 eV were 0.3 eV from measured ones on average, and anion vacancies' 0.5 eV; any level at which the 4f shell of Er gains or loses an electron is missing, and so is any charge that needs one."}, "notes": ["Charges from +3 to −1 were calculated, in a supercell of 50 atoms whose images lie 10.6 Å apart. There, at one mean-value k-point, away from Γ, VASP relaxed 16 defect structures with PBEsol, and then, with r²SCAN+rVV10, the best at each charge that the defect held. A relaxation stops, often at its first step in the second functional, once it is predicted to gain under 4 meV more in the first or 8 meV in the second, and that gain is counted. One that runs out of steps may have up to 50 meV left. The size correction (after Kumagai and Oba) uses a static permittivity of 7.1.", "Each charge's spin was chosen at a k-point that splits degenerate levels, and in PBEsol unless another came close there, so a higher one may be the true one. Only its likeliest places were calculated, so a lower one may have been missed. Only the nearest neighbours are listed, so longer bonds may be left out.", "The remaining notes are on the crystal's structure and ground state.", "Er is calculated as trivalent, with its 4f electrons held in the core, so their moment and levels are left out. Its PAW file is pslibrary's, regenerated with an added f projector that was set by agreement with VASP.", "The gap in r²SCAN+rVV10 is usually too narrow, but the 4f levels that are left out, above all Pr's and Tb's, can really lie inside a wide gap, and make the real one narrower still."], "caution": "Some of these results are doubtful; see the notes after them.", "values": {"host_band_gap_eV": 6.71, "stable_charges": [3, 2, 1, 0, -1], "transition_levels": [{"charges": "+3/+2", "above_valence_band_eV": 3.82, "below_conduction_band_eV": 2.9}, {"charges": "+2/+1", "above_valence_band_eV": 4.69, "below_conduction_band_eV": 2.02}, {"charges": "+1/0", "above_valence_band_eV": 5.46, "below_conduction_band_eV": 1.26}, {"charges": "0/-1", "above_valence_band_eV": 6.3, "below_conduction_band_eV": 0.42}]}, "structure": {"cell": {"a": 10.59}, "sites": [["Cs", "8c", 0.25, 0.25, 0.25], ["Na", "4a", 0, 0, 0], ["Er", "4b", 0.5, 0.5, 0.5], ["Cl", "24e", 0.2555, 0, 0]], "relaxed_in": "r²SCAN+rVV10", "starting_structure": "a calculated one from the Materials Project"}, "ground_state": {"method": "r²SCAN+rVV10", "program": "our DFT code", "energy_above_hull_meV_per_atom": 0, "magnetic_order_without_4f_moments": "none"}, "notes_on_the_results": {"notes": ["VASP then ran HSE06 on five of the defect's structures and on the perfect cell, with the atoms held. Those are the states that were stable in r²SCAN or might become so, and the hybrid hasn't tested any other charge. The valence-band top is the perfect cell's highest level, moved by r²SCAN's step from its k-point to the true top, and the gap of 6.7 eV is HSE06's by our DFT code. The 4f electrons of Er are held in the core, so any band edge, level or trapping that they would bring is left out.", "As the Fermi level rises through the gap, the defect's charge goes from +3 to +2, then +1, then 0, then −1. (+3/+2) lies 3.82 eV above the valence-band top and 2.90 eV below the conduction-band bottom. (+2/+1) lies 4.69 eV above the valence-band top and 2.02 eV below the conduction-band bottom. (+1/0) lies 5.46 eV above the valence-band top and 1.26 eV below the conduction-band bottom. (0/−1) lies 6.30 eV above the valence-band top and 0.42 eV below the conduction-band bottom.", "Counting from the valence-band top, the study from r²SCAN+rVV10's energies, in the same gap, has (+3/+2) at 3.76 eV; (+2/+1) at 4.51 eV; (+1/0) at 5.41 eV; (0/−1) at 6.18 eV.", "At a charge of +3, it has 6 Cl at 2.53 to 2.72 Å, and one Cs atom has moved 1.3 Å away from it. At a charge of +2, with one unpaired electron and 69% of the atoms' spin on one Er, it has 6 Cl at 2.58 to 2.90 Å, and one Cs atom has moved 1.2 Å away from it. At a charge of +1, with two unpaired electrons and 73% of the atoms' spin on one Er, it has 4 Cl at 2.67 Å, and 2 Cs atoms have moved 0.9 Å away from it. At a charge of 0, with one unpaired electron and 81% of the atoms' spin on one Er, it has 4 Cl at 2.73 Å, and 2 Cs atoms have moved 0.9 Å away from it. At a charge of −1, with two unpaired electrons and 69% of the atoms' spin on one Er, it has 4 Cl at 2.80 Å and 2 Er at 3.29 Å, and 2 Cs atoms have moved 0.8 Å away from it.", "At a charge of +3 and +1 at least one starting structure didn't settle, or rearranged the whole cell, and is left out.", "In r²SCAN another spin lay about as low at a charge of 0. The hybrid wasn't run with that spin, so such a charge may be more stable than it seems here.", "In the study in r²SCAN, the last electron at a charge of −1 is bound hardly more deeply, if at all, than one that traps itself in the perfect crystal, which gains 0.45 eV with its self-interaction avoided. So it may belong or pass to the host, and that charge may not be stable. HSE06 often makes so wide a gap too narrow, by a few tenths of an eV or, in the widest, by over 2 eV, so levels may lie further from one edge or both than is given, and one just inside the true gap may be missed."]}, "run_times": {"this_property": ["Our DFT code, r²SCAN single point, 2 runs (10 atoms): 7 s (3×3×3 k-mesh) and 7 s (5×5×5 k-mesh) on 4 vCPUs (AMD EPYC).", "Our DFT code, r²SCAN single point with band energies, 3 runs (10 atoms): from 7 s (3×3×3 k-mesh, bands at 2 k-points) to 10 s (3×3×3 k-mesh, bands at 20 k-points) on 4 vCPUs (AMD EPYC), summing to 26 s.", "Our DFT code, HSE06 single point (10 atoms, 16 k-points): 16 s on 16 vCPUs (AMD EPYC).", "Our DFT code, r²SCAN DFPT Γ-point phonons, permittivity and Born charges with their ground state (10 atoms, 3×3×3 k-mesh, 4×4×4 k-mesh for the field's response in a reduced basis, 10×10×10 k-mesh for the sum of the electric susceptibility): 4.0 min on 4 vCPUs (AMD EPYC).", "pydefect, finite-size charge corrections, 21 runs: 2 to 4 s each on 4 vCPUs, summing to 53 s.", "Its runs, timed or not, include those on the perfect crystal, and the semilocal search for the defect's structures."]}}